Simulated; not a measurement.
{"defect": "interstitial Zn", "place": "3.9 Å into the amorphous InGaZn₄O₇ from interface 2, amorphous InGaZn₄O₇ over amorphous HfO₂", "stack": "amorphous HfO₂ on amorphous InGaZn₄O₇", "series": ["interstitial Zn in a stack of amorphous HfO₂ on amorphous InGaZn₄O₇, by its depth at interface 2, amorphous InGaZn₄O₇ over amorphous HfO₂"], "model": "The clean cell has 263 atoms and is 11.0 × 11.0 Å in the plane. It repeats 14 Å of amorphous InGaZn₄O₇ and 12 Å of amorphous HfO₂, with no vacuum. The periodic stack has 14 Å of amorphous InGaZn₄O₇ and 12 Å of amorphous HfO₂, with two abrupt interfaces and no hydrogen. Both glasses were melted and quenched together, with walls to keep their cations from mixing, on the learned potential NEP89, and then annealed on the learned potential PET-MAD, while a restraint kept the layers from polarising along the normal. This one was chosen from 10 that r²SCAN relaxed, by their energies, gaps, built-in fields and odd coordinations. r²SCAN aged it by keeping whichever of 560 local disturbances lowered it, and relaxed its atoms and its period at a fixed area. It is one model of many possible local structures.", "method": "Plane-wave PAW DFT in our DFT code, with waves that fade out about a cutoff of 510 eV and end at 561, the one k-point (¼, ¼, ¼) and 0.01 eV of Gaussian smearing. The meta-GGA r²SCAN and the screened hybrid HSE06 each relaxed all the atoms, at a fixed lattice. The learned potential PET-MAD, which knows no charge, relaxed 72 starts near this site and proposed 30 forms. Rough neutral single points, and then the relaxed states' orbitals, suggested which charges could be stable with the Fermi level between about -0.2 and 2.7 eV on HSE06's scale below. No charge past ±4 was tried, nor past ±2 in a cell that differs from the clean one only by an O atom or an added H. r²SCAN relaxed the likeliest forms, and some that were built by rule, with the charge +2, +1 or 0. In each charge that it held, it also relaxed any new form among the lowest two that another learned potential found from those forms and 32 or more distortions. That search had two rounds, whose starts and forms are counted together, repeats included. The second had more and other distortions, and handed up to twice as many forms to r²SCAN. HSE06 relaxed the lowest of them and further starts, with the charge +2 or +1. Each charge's lowest state was then solved again, in every functional, with a free spin and a search for lower electronic states. A charge counts only if it stays at the defect. Its periodic images are removed by this study's own solution of Komsa and Pasquarello's model, with a Gaussian charge and a fitted dipole between layers of calculated permittivity, lined up at the far atoms. As a check, HSE06 relaxed each state again in a cell of twice the area, without that search. A layer's band edges are calculated apart, in the same functional on a k-mesh, and lined up by the potential at its inner atoms. They are the bulk material's, and lack a thin layer's confinement, though a monolayer's are those of the lone sheet. A crystal's have r²SCAN's shift from spin–orbit coupling, which nothing else has, and a glass's lie in the tails of its bands. No energy has vibrations or temperature.", "known_errors": "Against 10 measured levels of dangling bonds at Si and SiC under SiO₂, HSE06 was 0.58 eV off on average (28% of the gap). That failed our check, as it did no better between like cases than predicting no change. On Si its +1/0 levels were on average 0.31 eV too low (28%), and its 0/−1 levels 0.13 eV too high (12%). On SiC those of a C adatom over a second-layer C, which may not be the measured centre, were 2.01 eV too high (62%). Against 46 measured levels of main-group defects in bulk crystals, placed in the middle of such stacks' channels, HSE06 gave a value for 43, and was 0.13 eV off on average (7% of the gap). That missed our marks, but beat predicting no change between like cases. Against 24 measured levels of transition metals placed likewise, HSE06 was 0.18 eV off on average (13% of the gap). That passed our check. Against 9 measured levels in insulators, which are less surely assigned, HSE06 gave a value for 7, and was 0.54 eV off on average (8% of the insulator's calculated gap), mostly too low. That missed our marks, but beat predicting no change between like cases. Against 36 measured valence offsets at insulators, HSE06 was 0.73 eV off on average (36% of their size), mostly too low. That missed our marks, but beat predicting no change between like cases. HSE06's isotropic hyperfine couplings were a median of 22% from 9 measured ones. That missed our marks, but beat predicting no change between like cases. A 4×4 k-mesh moved r²SCAN's formation energies of seven defects by up to 0.03 eV (about 1%) in a stack on Si that is 12 Å wide, and a Si vacancy's by 0.18 eV (about 5%) in one of 11 Å. The search for forms had one round unless the method says two, and it can miss a lower one, above all in a glass. After one round, a harder search put some charge over 0.1 eV lower in r²SCAN in 18 of 70 random defects, by 0.55 eV on average (19% of those formation energies) and up to 1.3. After two, a third round did so in 8 of 50 others, by 0.47 eV on average (23% of those formation energies) and up to 1.0. A state with fewer than two unpaired electrons had our DFT code's light search for lower electronic states, and its standard one lowered none of 180 such states. In 139 defects, VASP's r²SCAN levels on the same structures differed by 0.02 eV on average (0.8% of the first layer's HSE06 gap).", "notes": ["In HSE06's charge +2 the added atom has displaced one of the stack's own, which leaves Zn51 as the interstitial. ", "None of the other charges that were tried gave HSE06 a deep level in that range. This cell can't show a shallow level."], "conventions": "Edges, levels and orbitals count from each functional's own valence edge of amorphous InGaZn₄O₇, where that layer comes nearest to the defect. A formation energy has the Fermi level there, and exchanges atoms with hcp Zn. A solid element has its r²SCAN structure, a dense k-mesh, and no spin unless it's Cr, Mn, Fe, Co or Ni. A hybrid's energy for a metal is a doubtful zero, as the program often warned there of an unstable state, and its search lowered Co and Ni by 0.1 to 0.3 eV an atom. Atoms keep their numbers in the clean stack. The near atoms' places count from the defect's centre, with z across the layers. Each is at its periodic image nearest that, so a bond may cross the cell's edge. An IAO charge is an atom's charge in our DFT code's intrinsic atomic orbitals.", "band_edges_eV": {"HSE06": {"amorphous InGaZn₄O₇": {"valence": 0.0, "conduction": 2.47}, "amorphous HfO₂": {"valence": -0.02, "conduction": 5.53}}, "HISS": {"amorphous InGaZn₄O₇": {"valence": 0.0, "conduction": 3.4}, "amorphous HfO₂": {"valence": -0.05, "conduction": 6.3}}, "TASK": {"amorphous InGaZn₄O₇": {"valence": 0.0, "conduction": 2.25}, "amorphous HfO₂": {"valence": -0.2, "conduction": 5.11}}, "r²SCAN": {"amorphous InGaZn₄O₇": {"valence": 0.0, "conduction": 1.32}, "amorphous HfO₂": {"valence": -0.13, "conduction": 4.31}}}, "lowest held charges as the Fermi level rises through the gap of amorphous InGaZn₄O₇": {"HSE06": ["+2"], "HISS": ["+2"], "TASK": ["+2"], "r²SCAN": ["+2"]}, "charge_states": [{"charge": "+2", "formation_energy_eV": {"HSE06": -5.43, "HISS": -6.52, "r²SCAN": -3.81}, "in_HSE06": {"net_spin_moment_mu_B": 0, "atoms": [{"atom": "Zn264", "bonds_angstrom": {"O193": 1.879, "O226": 1.967, "O197": 2.032, "O188": 2.059}, "bond_angles_degrees": [76.1, 84.4, 86.2, 105.9, 113.9, 159.8], "iao_charge": 1.47}, {"atom": "Zn42", "bonds_angstrom": {"O198": 1.843, "O259": 1.966, "O253": 2.126, "O188": 2.139}, "bond_angles_degrees": [75.9, 77.5, 86.2, 105.5, 105.6, 168.3], "iao_charge": 1.48, "iao_charge_in_the_clean_stack": 1.48}, {"atom": "O193", "bonds_angstrom": {"Zn264": 1.879, "Zn51": 1.951, "Zn61": 1.987, "Ga3": 2.047}, "bond_angles_degrees": [91.9, 95.8, 100.8, 109.6, 118.2, 142.0], "iao_charge": -1.24, "iao_charge_in_the_clean_stack": -1.21}, {"atom": "Zn51", "bonds_angstrom": {"O193": 1.951, "O223": 2.066, "O252": 2.093, "O110": 2.185}, "bond_angles_degrees": [77.4, 90.5, 103.7, 108.8, 121.3, 149.9], "iao_charge": 1.45, "iao_charge_in_the_clean_stack": 1.48}, {"atom": "O197", "bonds_angstrom": {"Zn58": 1.969, "Zn264": 2.032, "In18": 2.044, "Hf148": 2.266}, "bond_angles_degrees": [84.7, 97.4, 98.1, 104.1, 120.6, 138.6], "iao_charge": -1.1, "iao_charge_in_the_clean_stack": -1.1}, {"atom": "O226", "bonds_angstrom": {"Zn30": 1.967, "Zn264": 1.967, "Zn38": 1.978, "Hf148": 2.23}, "bond_angles_degrees": [87.2, 87.3, 100.2, 110.9, 119.7, 152.5], "iao_charge": -1.23, "iao_charge_in_the_clean_stack": -1.25}, {"atom": "Zn60", "bonds_angstrom": {"O208": 1.938, "O74": 1.97, "O252": 1.983, "O222": 2.084}, "bond_angles_degrees": [89.5, 108.1, 108.3, 110.3, 116.8, 119.2], "iao_charge": 1.46, "iao_charge_in_the_clean_stack": 1.48}, {"atom": "O223", "bonds_angstrom": {"Zn41": 2.04, "Zn58": 2.058, "Zn51": 2.066, "In13": 2.162}, "bond_angles_degrees": [94.6, 95.8, 98.7, 101.7, 135.8, 138.3], "iao_charge": -1.24, "iao_charge_in_the_clean_stack": -1.25}], "new_bonds_angstrom": {"Ga3–O67": 2.06, "Zn42–O253": 2.13, "Zn51–O110": 2.18, "Zn51–O223": 2.07, "Zn59–O122": 2.28, "Zn60–O74": 1.97, "O188–Zn264": 2.06, "O193–Zn264": 1.88, "O197–Zn264": 2.03, "O226–Zn264": 1.97}, "broken_bonds_angstrom": {"Zn42–O193": 3.44, "Zn51–O197": 3.31, "Zn51–O226": 4.35, "Zn60–O223": 2.88}, "largest_move_of_a_host_atom_angstrom": {"within 5 Å": 2.31, "beyond": 0.63}, "included_correction_for_periodic_images_eV": 0.12, "near_atoms_angstrom": {"Zn264": [0.0, 0.0, 0.0], "O193": [-0.32, -1.52, 1.05], "O226": [0.01, 1.88, -0.56], "O197": [1.62, -0.17, -1.22], "O188": [-0.81, -0.41, -1.85], "O93": [-1.1, 1.44, 1.88], "O252": [1.99, 0.58, 1.66], "Zn38": [-1.86, 1.99, 0.08], "Zn51": [1.47, -1.44, 1.83], "Hf148": [0.43, 1.15, -2.63], "In18": [2.76, 1.31, -0.38], "Zn42": [-2.82, -0.69, -1.16], "Zn52": [0.71, 1.99, 2.31], "Zn58": [2.15, -2.06, -1.06], "Zn61": [-0.76, -3.06, -0.13], "O198": [-3.38, 0.97, -0.57], "O259": [-2.19, -2.53, -1.4], "Ga3": [-1.41, -2.18, 2.66], "O223": [3.14, -1.98, 0.74], "Zn30": [0.82, 3.67, -0.66], "O110": [0.19, -1.69, 3.59], "Zn60": [3.39, -0.08, 2.89], "O253": [-3.0, -0.63, -3.28], "Zn41": [4.93, -1.17, 0.2], "O208": [3.24, -1.87, 3.63], "O222": [5.23, 0.07, 1.92], "In13": [3.96, -3.43, 2.12], "O74": [3.94, 1.35, 4.13]}}, "change of HSE06's formation energy in a cell of twice the area, eV": 0.1, "higher_forms_without_the_electronic_search": {"HSE06": [{"eV_higher": 0.04, "net_spin_moment_mu_B": 0, "new_bonds_angstrom": {"Ga3–O67": 2.08, "Zn42–O253": 2.12, "Zn51–O188": 2.05, "Zn60–O74": 1.97, "O110–Zn264": 2.19, "O193–Zn264": 1.95, "O223–Zn264": 2.06, "O252–Zn264": 2.09}, "broken_bonds_angstrom": {"Zn42–O193": 3.45, "Zn51–O252": 2.66, "Zn60–O223": 2.89}}], "r²SCAN": [{"eV_higher": 0.03, "net_spin_moment_mu_B": 0, "new_bonds_angstrom": {"Zn42–O253": 2.18, "Zn60–Zn61": 2.76, "Zn60–O74": 2.03, "Zn61–O103": 2.11, "Zn61–O110": 2.22, "Zn61–O223": 2.05, "O90–Zn264": 1.96, "O130–Zn264": 2.01, "O193–Zn264": 1.99, "O259–Zn264": 1.96}, "broken_bonds_angstrom": {"Zn42–O193": 3.38, "Zn60–O223": 2.75, "Zn61–O90": 3.09, "Zn61–O130": 3.54, "Zn61–O259": 4.92}}, {"eV_higher": 0.07, "net_spin_moment_mu_B": 0, "new_bonds_angstrom": {"Zn42–O253": 2.18, "Zn60–O74": 2.03, "Zn60–Zn264": 2.76, "O103–Zn264": 2.11, "O110–Zn264": 2.22, "O193–Zn264": 1.94, "O223–Zn264": 2.05}, "broken_bonds_angstrom": {"Zn42–O193": 3.39, "Zn60–O223": 2.75}}]}}], "charges_tried_and_not_held": {"HSE06": {"+1": "an electron lay in the stack's own empty states, wholly or in part"}, "r²SCAN": {"+1": "an electron lay in the stack's own empty states, wholly or in part", "0": "an electron lay in the stack's own empty states, wholly or in part"}}, "agreement_of_the_functionals": {"formation_energies_of_one_sign": "1 of 1"}, "run_times": ["r²SCAN relaxation in our DFT code, 7 runs (263 to 264 atoms): 108 to 546 s each on 16 vCPUs (AMD EPYC, Intel Xeon, Intel Xeon 6975P-C).", "search of the defect's forms with the learned potential PET-MAD, 2 runs (264 atoms): 442 to 509 s each on 16 vCPUs (AMD EPYC, Intel Xeon).", "r²SCAN single point with a search for lower states in our DFT code (263 atoms): 173 s on 32 vCPUs (AMD EPYC).", "r²SCAN rough single points on the proposed forms in our DFT code, 8 runs (264 atoms): 160 to 293 s each on 16 vCPUs (AMD EPYC 9755, Intel Xeon, Intel Xeon 6975P-C).", "relaxations with a learned potential, and not DFT, 2 runs (264 atoms): 5 to 11 s each on one shared H100.", "r²SCAN single point with a search for lower states in our DFT code (264 atoms): 20 s on one H100.", "r²SCAN relaxation in our DFT code, 3 runs (263 to 264 atoms): 16 to 21 s each on one H100.", "HSE06 relaxation in our DFT code, 2 runs (263 to 526 atoms): 42 to 44 s each on one H200.", "HSE06 single point with a search for lower states in our DFT code (263 atoms): 1,211 s on 32 vCPUs (AMD EPYC).", "HSE06 relaxation in our DFT code, 4 runs (264 to 527 atoms): 27 to 85 s each on one H100.", "HSE06 single point with a search for lower states in our DFT code (264 atoms): 62 s on one H100.", "HISS single point with a search for lower states in our DFT code (264 atoms): 82 s on one H100.", "HISS single point with a search for lower states in our DFT code (263 atoms): 1,617 s on 32 vCPUs (AMD EPYC).", "TASK single point with a search for lower states in our DFT code (264 atoms): 19 s on one H100.", "TASK single point with a search for lower states in our DFT code (263 atoms): 174 s on 32 vCPUs (AMD EPYC)."]}